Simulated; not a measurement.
{"formula": "Zr3AlN", "space_group": "Cmcm", "property": "Raman spectrum", "method": {"name": "harmonic modes at Γ, from force constants by perturbation theory in r²SCAN", "program": "The DFT code, with our own scripts for the modes and their symmetries", "known_error": "In our tests on 8 metals, half of 23 measured Raman lines were met within 2.1%, but three were 13 to 15% off."}, "notes": ["The lines' areas aren't calculated.", "The k-points can move a metal's low modes far: in our tests a denser mesh raised one by half in one metal, and made a large imaginary one real in another."], "caution": "Some of these results are doubtful; see the notes after them.", "structure": {"cell": {"a": 3.37, "b": 11.539, "c": 8.996}, "sites": [["Zr", "4c", 0, 0.0451, 0.25], ["Zr", "8f", 0, 0.3733, 0.0423], ["Al", "4c", 0, 0.7474, 0.25], ["N", "4a", 0, 0, 0]], "relaxed_in": "r²SCAN", "starting_structure": "a calculated one from the Materials Project"}, "values": {"lines_allowed_by_symmetry": 12, "strongest_line_cm-1": null, "strongest_line_percent_of_area": null, "strongest_line_efficiency_1e-9_per_cm_per_sr": null, "total_efficiency_1e-9_per_cm_per_sr": null, "lines": [{"frequency_cm-1": 129, "symmetry": "Ag", "kinetic_energy_and_motion": "Zr 100%"}, {"frequency_cm-1": 156, "symmetry": "Ag", "kinetic_energy_and_motion": "Zr 85%, Al 15%"}, {"frequency_cm-1": 178, "symmetry": "B3g", "kinetic_energy_and_motion": "Zr 99%"}, {"frequency_cm-1": 233, "symmetry": "Ag", "kinetic_energy_and_motion": "Zr 99%"}, {"frequency_cm-1": 242, "symmetry": "B3g", "kinetic_energy_and_motion": "Zr 86%"}, {"frequency_cm-1": 267, "symmetry": "B1g", "kinetic_energy_and_motion": "Al 87%"}, {"frequency_cm-1": 313, "symmetry": "Ag", "kinetic_energy_and_motion": "Al 83%, Zr 17%"}, {"frequency_cm-1": 314, "symmetry": "B3g", "kinetic_energy_and_motion": "Al 85%, Zr 15%"}], "other_lines_cm-1": [138, 158, 164, 176], "optical_modes_by_where_symmetry_allows_them": {"Raman": "4Ag + 3B1g + B2g + 4B3g", "infrared": "5B1u + 5B2u + 3B3u", "neither Raman nor infrared": "2Au"}}, "ground_state": {"method": "r²SCAN", "program": "dft", "energy_above_hull_meV_per_atom": 0, "magnetic_order": "none"}, "notes_on_the_results": {"notes": ["Of the 12 lines, 8 are described in full.", "In r²SCAN the crystal has no gap, so any laser would be in resonance.", "A separate calculation of its harmonic spectrum, by frozen waves, found no imaginary mode at its own wavevectors."]}, "run_times": {"this_property": ["r²SCAN DFPT Γ-point phonons with their ground state (10 atoms, 576 k-points): 5.7 min on 16 vCPUs (AMD EPYC)."]}}